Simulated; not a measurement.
{"property": "migration barrier of a dopant or an impurity", "host": "AlAs", "host_structure": "zinc-blende", "guest": "Ti", "defect": "interstitial Ti", "charge": 1, "unpaired_electrons": 3, "choice_of_charge": "A rough first look in r²SCAN tried the charges +4, +3, +2, +1 and 0, and set aside 0, for which it had no lowest form that held its carriers. This one was taken as the lowest of the rest over part of the gap. It needn't be the stable one at a given Fermi level.", "definition": "The highest point of the lowest path that was found on which the guest can travel without end in at least one direction, counted from the defect's lowest form (a form is a relaxed local minimum), at a fixed charge and spin. As for diffusion in equilibrium, the path needn't pass through that form, though a guest that starts there has to get out of it first. The guest may take a host atom's site while that atom stays beside it (within 3.3 Å for the lowest form, unless the path has a lower one, and about 4.7 Å on the way, or 0.3 Å more in the larger cell). It leaves out the energy to form the defect, and any trapping at others.", "method": "Plane-wave PAW DFT in our DFT code, on the host's r²SCAN lattice, with the supercell fixed and all atoms free. Forms were relaxed from many starts and joined by climbing-image elastic bands, in r²SCAN at 420 eV, in 64 sites with 2×2×2 k-points. The search then went on from its low forms and hops in 216 sites with one mean-value k-point. In all it took 103 relaxations and 54 bands in r²SCAN. r²SCAN's barrier is from single points on the deciding structures, at 520 eV with 2×2×2 k-points. HSE06's adds to each of those the change from r²SCAN to HSE06 in the 64-site cell, where both relaxed the forms and the bands. HSE06 had no search of its own. The number of unpaired electrons was held, and a path on which it changes could be lower. A charged cell has a uniform background, and no correction, which would nearly cancel in a barrier. There is no zero-point, thermal, spin–orbit or added dispersion term.", "known_errors": "Against measured barriers of interstitials, r²SCAN missed 13 in covalent semiconductors, mostly silicon, by 0.11 eV on average (at worst 0.75 too low); 5 of H, Li and He in TiO₂, SnO₂ and In₂O₃ by 0.42 eV on average (at worst 1.15 too low); and 10 loosely measured ones, most in nitrides, by 0.43 eV on average (at worst 1.15 too low). HSE06 did about as well. None was of a halogen or in HfO₂, ZrO₂ or Al₂O₃, and a measured barrier can include trapping or be along a harder direction. The search can miss a lower form or path. A second one, with other random starts and twice the effort, moved 3 of 97 barriers by over 0.1 eV. VASP, on the same structures, came within 0.02 eV of 18 r²SCAN barriers of closed-shell defects in hosts with a gap, on average, and 0.11 at worst.", "migration_barrier_eV": {"r2SCAN": 1.96, "HSE06": 1.98}, "r2SCAN_barrier_is_for_travel": "in all three dimensions", "directions": {"about": "These are r²SCAN's as relaxed, and those by extent count from form A. Directions and planes are in the conventional cell, and stand for their equivalents, which together may span more dimensions than one path does. All but the lowest had a lighter search, and so are upper bounds.", "r2SCAN_barriers_by_extent_of_travel_eV": {"in all three dimensions": 1.96}}, "path": {"about": "Structures and energies here are r²SCAN's as relaxed, before the final single points, and energies count from form A. A letter stands for all of a form's copies by symmetry, and a hop may be taken either way. Up to five of the lowest forms are listed, with those on the path. Other atoms than those named may lie well off their sites.", "forms": {"A": {"r2SCAN_energy_eV": 0.0, "is": "Ti between the sites. Nearest to the guest are 4 Al at 2.63 to 2.64 Å and 6 As at 2.83 to 2.84 Å."}, "B": {"r2SCAN_energy_eV": 0.86, "is": "Ti between the sites. Nearest to the guest are 4 As at 2.55 to 2.59 Å and 6 Al at 2.80 to 3.04 Å."}, "C": {"r2SCAN_energy_eV": 2.22, "is": "Ti on a site of Al, with a displaced Al atom 2.6 Å from it. Nearest to the guest are 4 As at 2.52 to 2.60 Å and 1 Al at 2.59 Å."}, "D": {"r2SCAN_energy_eV": 2.22, "is": "Ti 0.5 Å from a site of Al, with a displaced Al atom 2.6 Å from it. Nearest to the guest are 4 As at 2.46 to 2.70 Å and 1 Al at 2.56 Å."}}, "hops": [{"hop": 1, "between": ["B", "A"], "largest_moves": "Ti by 2.4 Å", "r2SCAN_energies_along_it_eV": [0.86, 1.26, 1.96, 1.26, 0.29, 0.0], "is_the_highest": true, "its_moments_or_occupations_change_on_the_way": true}], "a_sequence_of_hops_that_repeats": [1, 1], "at_the_highest_saddle": "Nearest to the guest are 3 As at 2.53 Å and 3 Al at 2.61 Å."}, "other_spins_with_energies_over_this_lowest_form": [{"unpaired_electrons": 1, "lowest_form_eV": {"r2SCAN_in_the_smaller_cell": 0.48}, "top_of_its_path_eV": {"r2SCAN_in_the_smaller_cell": 2.27}}], "r2SCAN_as_relaxed_by_sites_in_the_supercell_eV": {"64": 1.98, "216": 1.96, "64, for the larger cell's form and saddle": 1.99}, "structures": {"about": "The cells are the host's r²SCAN ones. The atoms are those within 4.5 Å of the guest, in Å from it, as r²SCAN relaxed them. The saddle needn't lie beside the lowest form.", "space_group": "F-43m (216)", "conventional_cell_ang": [[5.678, 0.0, 0.0], [0.0, 5.678, 0.0], [0.0, 0.0, 5.678]], "supercell_ang": [[0.0, 0.0, 17.034], [17.034, 0.0, 0.0], [0.0, 17.034, 0.0]], "lowest_form": ["Ti 0.00 0.00 0.00", "Al 1.52 1.52 -1.52", "Al 1.52 -1.52 1.52", "Al -1.53 1.52 1.52", "Al -1.53 -1.52 -1.52", "As 2.83 0.00 0.00", "As 0.00 0.00 2.83", "As 0.00 2.83 0.00", "As 0.00 -2.84 0.00", "As 0.00 0.00 -2.84", "As -2.84 0.00 0.00"], "highest_saddle": ["Ti 0.00 0.00 0.00", "As 2.34 0.68 0.67", "As -0.67 0.68 -2.34", "As -0.68 -2.34 0.68", "Al 0.87 -0.88 2.30", "Al -2.30 -0.88 -0.87", "Al 0.88 2.30 -0.88", "Al -2.01 2.00 2.01", "As -0.62 3.51 0.62", "As -3.52 0.62 0.62", "As -0.62 0.62 3.52", "As 2.20 -2.20 -2.20", "Al 0.80 -3.66 -0.80", "Al 3.67 -0.80 -0.80", "Al 0.80 -0.80 -3.67"]}, "warnings_in_any_run_including_those_set_aside": {"cutoff_below_recommended": "The cutoff of 420 eV is below the recommended 500 eV.", "changed_orbitals": "An atom's p, d or f electrons moved to other orbitals or atoms between two SCF runs.", "neb_electronic_states": "The barrier may be based on energies from two different electronic states.", "neb_end_point": "The first end point has a residual force of 0.205 eV/Å, so the barrier from this end point is underestimated.", "lost_moment": "At image 3: An atom or the cell lost its initial magnetic moment."}, "run_times": ["a first look at one charge, with several r²SCAN relaxations side by side, in our DFT code (65 atoms): 1,624 s on 16 vCPUs (AMD EPYC).", "a stretch of the search, which is many r²SCAN relaxations and elastic bands, in our DFT code, 14 runs (65 atoms): 2,652 to 10,022 s each on 16 vCPUs (AMD EPYC).", "r²SCAN single point, in our DFT code, 6 runs (65 atoms): 56 to 145 s each on 16 vCPUs (AMD EPYC).", "a stretch of the search, which is many r²SCAN relaxations and elastic bands, in our DFT code (217 atoms): 3,758 s on 32 vCPUs (AMD EPYC).", "r²SCAN single point, at the higher cutoff and on the finer mesh, in our DFT code, 2 runs (217 atoms): 616 to 1,285 s each on 16 vCPUs (AMD EPYC).", "relaxations in r²SCAN and then in HSE06, in our DFT code (65 atoms): 513 s on 16 vCPUs (AMD EPYC).", "elastic bands in r²SCAN and then in HSE06, with their ends' relaxations, in our DFT code, 2 runs (65 atoms): 1,688 to 2,169 s each on 32 vCPUs (AMD EPYC, Intel Xeon).", "HSE06 single point, in our DFT code (65 atoms): 819 s on 16 vCPUs (AMD EPYC)."]}